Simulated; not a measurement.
{"subject": "A step of wet etching: the Si–Si bond of SiH(SiH₃)₂–SiH₃, attacked in water by HO₂⁻, keeping its O–O bond, with 3 further water molecules", "context": "The cluster is a free molecule that stands for one site of silicon, with no lattice to hold it. The etchant is met in the SC-1 clean. Clusters and etchants are crossed systematically, so this needn't be a workable etch, and one step's rate isn't a film's etch rate.", "cluster_smiles": "[SiH3][SiH:1]([SiH3])[SiH3:2]", "etchant_smiles": "[O-:3]O", "numbered_atoms": "1 is the centre, 2 leaves it, and 3 or an atom like it attacks. Protons on N, O, S and halogens are free to move, so the names are of the starting forms.", "total_charge": -1, "method": {"search": "A learned potential (OrbMol-v2), with a correction for the solvent that we fitted to DFT, searched at random for the complexes, intermediates and saddles, with protons passing directly or by way of the other molecules. It kept only paths on which the named etchant breaks the named bond, though a water may bind the centre too, and which leave the cluster's other bonds whole. So an attack by another of the molecules, on another bond or on a capping group may be faster. Most of that search ran on a quicker network that we taught to copy the potential, which then refined the lowest. All structures are closed shells, so no path by way of radicals, or of the solid's own electrons and holes, was searched.", "structures_and_vibrations": "B3LYP-D4 in PySCF, in a C-PCM continuum of water with SMD's radii (but at least 2 Å for metals), then converged the lowest candidates, followed each saddle downhill to both its ends by relaxations in short steps, and gave the vibrations, by differences of its forces. Its basis is def2-SVP on H to F, and def2-TZVP on heavier atoms without the main groups' f functions, with diffuse functions on N, chalcogens and halogens. Every structure, vibration and energy here is from DFT or beyond. ", "energies": "Final energies are single points by PySCF, in the def2-TZVPD basis with density fitting, in SMD's continuum of water at 25 °C, with SMD18's radii for Br and I and at least 2 Å for each metal. Elements past Kr have def2's scalar-relativistic core potentials, and there is no other relativity, no spin–orbit coupling and no counterpoise correction. The second continuum is C-PCM, with 1.2 times the van der Waals radii (1.32 Å for H, and at least 2.4 Å for metals) and no surface tensions. The values in a vacuum are on the same structures. There most ions with two or more negative charges don't bind their last electrons, which only the basis holds in. CCSD(T) is a composite estimate of its basis limit in a vacuum, with ωB97M-V's solvation energy added: Hartree–Fock in quadruple zeta, MP2's correlation extrapolated from triple and quadruple zeta (both by PySCF), and Psi4's DLPNO-CCSD(T) less its local MP2 in triple zeta, with its normal cut-offs, but for a tight one on pairs and looser ones on triples. The bases are jun-cc-pV(n+d)Z for H, B to F and Al to Cl, cc-pwCVnZ for the d block, and aug-cc-pwCVnZ less its highest diffuse shell for the heavier p block, with core potentials from Cu on. The d block's outer cores and the heavier p block's d shells are correlated, and other cores are frozen. On 14 small reactions of ours, the local approximation was 0.014 eV (0.6% of their mean size) from canonical CCSD(T) on average, and at most 0.04 eV (3%), and bound every complex a little too weakly.", "charges_and_bond_orders": "Charges, Wiberg's bond orders (both in intrinsic atomic orbitals) and frontier levels are ωB97M-V's in SMD. Atoms are numbered by their lines in that point's own structure, and angles are in degrees.", "free_energies": "A free energy adds to each method's energy the zero-point and thermal terms of a rigid rotor and harmonic oscillator, with Grimme's free-rotor entropy for soft modes, at 1 mol/L. Each state is the lowest arrangement that was found for it, with no symmetry number or entropy of conformers, so values are for one bond. Changes of conformer and of hydrogen bonds, the moves of protons away from an intermediate's centre or within the reactants' and products' complexes, and a metal's uptake of water are all taken to be fast.", "barriers_and_rates": "The barrier is the largest rise in free energy along the path, from the separate reactants, their complex, or any intermediate that is reached before that rise's top. B3LYP-D4, with estimated thermal terms, judges which minima off the path are so reached. But where such a minimum seemed deep enough to raise the barrier, and its way in lay within about 30 kJ/mol of that top, ωB97M-V at 25 °C settles it for all methods. Every method's barrier is along the path that is lowest by ωB97M-V, which needn't be its own lowest. Rates are Eyring's, with no tunnelling or recrossing. The continuum is that of pure water at 25 °C at every temperature, which is a rough stand-in for a hot or concentrated bath, and its own entropy is counted in the energy. Bringing molecules together costs a gas's entropy here, so a barrier from the separate reactants probably grows too fast with temperature, by roughly 15 kJ/mol in 100 K, and these rates give no reliable activation energy."}, "known_errors": "These calculations missed their check against measurements, in every method. On 31 measured rates of molecules in water, ωB97M-V's barriers are 13 kJ/mol (17%) off on average, which is over a hundredfold in rate. It orders 49 of 53 clearly different pairs of molecules' rates rightly, but its differences are about as far off as the measured ones are large. Against 19 etch rates of Si, Ge and their compounds, each taken as one site's barrier, it's 27 kJ/mol (30%) off, and orders only 16 of 21 clear pairs rightly, so it doesn't predict selectivities. Its 22 activation energies are 30 kJ/mol (51%) too low on average. No molecule tested an oxidation, fluoride's attack on Si, or any bond of Si or Ge but Si–O, and nothing tested HfO₂, ZrO₂, a low-k film or any III–V compound but AlN. For Si–Si and Si–H bonds, ωB97M-V's barriers are 4 kJ/mol (5%) off on average against five etch rates of silicon, in baths with no oxidant. In our own tests, three new searches in place of the one, with an earlier and less thorough way of following them up, moved 102 barriers by 4 kJ/mol (6%) on average, 13 of them by over 10, and by at most 26. Converging and vibrating the structures again in a triple-zeta basis on every atom moved 21 smaller cases' barriers by 1.2 kJ/mol (1.4%) on average, and by at most 4. The forces leave out the grid's response. Adding it, on a finer grid, moved 34 structures' free energies by 0.3 kJ/mol on average (0.4% of a typical barrier), and by at most 3.", "separate_reactants": {"about": "The zero of every level is the cluster alone at 1 mol/L, and the etchant together with its waters at 1 mol/L, each in the continuum. The etchant's waters are arranged as in a further search, for forms with fewer hydrogen bonds, whose softer vibrations lower the free energy. ", "cluster": {"centre": "Si2", "centre's_charge": -0.0, "centre's_neighbours": [{"atoms": "Si2–Si4", "group": "SiH₃, which leaves", "length_ang": 2.346, "bond_order": 1.0, "charge": 0.41}, {"atoms": "Si2–Si1", "group": "SiH₃", "length_ang": 2.346, "bond_order": 1.0, "charge": 0.41, "angle_from_the_leaving_atom": 110}, {"atoms": "Si2–Si3", "group": "SiH₃", "length_ang": 2.346, "bond_order": 1.0, "charge": 0.41, "angle_from_the_leaving_atom": 110}, {"atoms": "Si2–H8", "group": "H", "length_ang": 1.491, "bond_order": 0.96, "charge": -0.09, "angle_from_the_leaving_atom": 109}], "highest_filled_eV": -9.767, "lowest_empty_eV": 1.078}, "etchant_with_its_waters": {"molecules": "HO₂⁻ + 3 H₂O", "highest_filled_eV": -8.871, "imaginary_modes_counted_as_real_per_cm": ["54i"]}}, "mechanism": "associative: the centre takes a new group, and the bond breaks afterwards", "lowest_path_found": [{"point": "the reactants' complex", "molecules": "Si₄H₁₀ + HO₂⁻ + 3 H₂O", "free_energy_at_25_C_kJ_per_mol": {"ωB97M-V": 37.2, "PBE0-D3(BJ)": 42.5, "r²SCAN-D4": 36.8, "LC-ωPBE-D3(BJ)": 43.8, "CCSD(T)": 43.7, "ωB97M-V in C-PCM": 37.3}, "energy_without_thermal_terms_by_ωB97M-V_kJ_per_mol": -34.1, "centre": "Si2", "centre's_charge": 0.02, "centre's_neighbours": [{"atoms": "Si2–Si4", "group": "SiH₃, which leaves", "length_ang": 2.338, "bond_order": 1.0, "charge": 0.43}, {"atoms": "Si2–Si1", "group": "SiH₃", "length_ang": 2.34, "bond_order": 1.0, "charge": 0.42, "angle_from_the_leaving_atom": 112}, {"atoms": "Si2–Si3", "group": "SiH₃", "length_ang": 2.342, "bond_order": 1.0, "charge": 0.41, "angle_from_the_leaving_atom": 111}, {"atoms": "Si2–H13", "group": "H", "length_ang": 1.498, "bond_order": 0.94, "charge": -0.12, "angle_from_the_leaving_atom": 109}]}, {"point": "saddle 1", "what": "Between the two ends of its descents, Si2–O5 forms.", "unstable_mode_per_cm": "69i", "that_mode_mostly_changes": ["Si2–O5"], "free_energy_at_25_C_kJ_per_mol": {"ωB97M-V": 46.9, "PBE0-D3(BJ)": 53.5, "r²SCAN-D4": 47.3, "LC-ωPBE-D3(BJ)": 57.0, "CCSD(T)": 55.3, "ωB97M-V in C-PCM": 41.3}, "energy_without_thermal_terms_by_ωB97M-V_kJ_per_mol": -26.7, "centre": "Si2", "centre's_charge": 0.12, "centre's_neighbours": [{"atoms": "Si2–Si4", "group": "SiH₃, which leaves", "length_ang": 2.34, "bond_order": 0.98, "charge": 0.4}, {"atoms": "Si2–Si1", "group": "SiH₃", "length_ang": 2.345, "bond_order": 0.98, "charge": 0.39, "angle_from_the_leaving_atom": 117}, {"atoms": "Si2–Si3", "group": "SiH₃", "length_ang": 2.344, "bond_order": 0.98, "charge": 0.41, "angle_from_the_leaving_atom": 120}, {"atoms": "Si2–O5", "group": "O(O)", "length_ang": 2.247, "bond_order": 0.17, "charge": -0.54, "hydrogen_bonds_accepted": 2, "angle_from_the_leaving_atom": 85}, {"atoms": "Si2–H13", "group": "H", "length_ang": 1.542, "bond_order": 0.82, "charge": -0.22, "angle_from_the_leaving_atom": 96}]}, {"point": "intermediate 1", "what": "an adduct", "molecules": "Si₄H₁₁O₂⁻ + 3 H₂O", "free_energy_at_25_C_kJ_per_mol": {"ωB97M-V": 37.9, "PBE0-D3(BJ)": 44.6, "r²SCAN-D4": 38.3, "LC-ωPBE-D3(BJ)": 49.5, "CCSD(T)": 46.1, "ωB97M-V in C-PCM": 32.3}, "energy_without_thermal_terms_by_ωB97M-V_kJ_per_mol": -34.3, "centre": "Si2", "centre's_charge": 0.2, "centre's_neighbours": [{"atoms": "Si2–Si4", "group": "SiH₃, which leaves", "length_ang": 2.341, "bond_order": 0.97, "charge": 0.38}, {"atoms": "Si2–Si1", "group": "SiH₃", "length_ang": 2.342, "bond_order": 0.97, "charge": 0.37, "angle_from_the_leaving_atom": 120}, {"atoms": "Si2–Si3", "group": "SiH₃", "length_ang": 2.352, "bond_order": 0.95, "charge": 0.37, "angle_from_the_leaving_atom": 120}, {"atoms": "Si2–O5", "group": "O(O)", "length_ang": 1.994, "bond_order": 0.29, "charge": -0.53, "hydrogen_bonds_accepted": 2, "angle_from_the_leaving_atom": 93}, {"atoms": "Si2–H13", "group": "H", "length_ang": 1.577, "bond_order": 0.74, "charge": -0.26, "angle_from_the_leaving_atom": 90}]}, {"point": "saddle 2", "what": "Between the two ends of its descents, Si2–Si4 breaks and H20 moves from O6 to Si4.", "unstable_mode_per_cm": "141i", "that_mode_mostly_changes": ["Si2–Si4"], "free_energy_at_25_C_kJ_per_mol": {"ωB97M-V": 96.9, "PBE0-D3(BJ)": 96.0, "r²SCAN-D4": 88.2, "LC-ωPBE-D3(BJ)": 116.9, "CCSD(T)": 105.3, "ωB97M-V in C-PCM": 91.7}, "energy_without_thermal_terms_by_ωB97M-V_kJ_per_mol": 26.9, "centre": "Si2", "centre's_charge": 0.52, "centre's_neighbours": [{"atoms": "Si2–Si4", "group": "SiH₃, which leaves", "length_ang": 2.783, "bond_order": 0.46, "charge": -0.02}, {"atoms": "Si2–Si1", "group": "SiH₃", "length_ang": 2.396, "bond_order": 0.83, "charge": 0.29, "angle_from_the_leaving_atom": 165}, {"atoms": "Si2–Si3", "group": "SiH₃", "length_ang": 2.352, "bond_order": 0.95, "charge": 0.34, "angle_from_the_leaving_atom": 90}, {"atoms": "Si2–O5", "group": "O(O)", "length_ang": 1.75, "bond_order": 0.61, "charge": -0.53, "hydrogen_bonds_accepted": 1, "angle_from_the_leaving_atom": 94}, {"atoms": "Si2–H13", "group": "H", "length_ang": 1.506, "bond_order": 0.84, "charge": -0.17, "angle_from_the_leaving_atom": 72}]}, {"point": "the products' complex", "molecules": "Si₃H₇O₂⁻ + SiH₄ + 3 H₂O", "free_energy_at_25_C_kJ_per_mol": {"ωB97M-V": -26.7, "PBE0-D3(BJ)": -2.4, "r²SCAN-D4": -21.0, "LC-ωPBE-D3(BJ)": -7.2, "CCSD(T)": -20.0, "ωB97M-V in C-PCM": -30.7}, "energy_without_thermal_terms_by_ωB97M-V_kJ_per_mol": -81.3, "centre": "Si2", "centre's_charge": 0.69, "centre's_neighbours": [{"atoms": "Si2–Si4", "group": "SiH₄, which leaves", "length_ang": 5.017, "bond_order": 0, "charge": 0.57}, {"atoms": "Si2–Si1", "group": "SiH₃", "length_ang": 2.351, "bond_order": 0.96, "charge": 0.34}, {"atoms": "Si2–Si3", "group": "SiH₃", "length_ang": 2.351, "bond_order": 0.96, "charge": 0.35}, {"atoms": "Si2–O5", "group": "O(O)", "length_ang": 1.677, "bond_order": 0.7, "charge": -0.61, "hydrogen_bonds_accepted": 0}, {"atoms": "Si2–H13", "group": "H", "length_ang": 1.495, "bond_order": 0.91, "charge": -0.15}]}], "barrier": {"at_25_C_kJ_per_mol": {"ωB97M-V": 96.9, "PBE0-D3(BJ)": 96.0, "r²SCAN-D4": 88.2, "LC-ωPBE-D3(BJ)": 116.9, "CCSD(T)": 105.3, "ωB97M-V in C-PCM": 91.7}, "range_over_the_methods_kJ_per_mol": 28.7, "that_range_as_percent_of_ωB97M-V's_barrier": 30, "by_ωB97M-V_it_runs": "from the separate reactants to saddle 2", "its_parts_by_ωB97M-V_kJ_per_mol": {"energy_in_a_vacuum": -58.6, "the_continuum": 85.5, "zero_point_energy": 8.0, "thermal_enthalpy": -3.9, "minus_T_times_entropy": 65.9}, "the_same_rise_by_the_structures'_B3LYP-D4_kJ_per_mol": 117.4}, "rates": [{"celsius": 25, "barrier_by_ωB97M-V_kJ_per_mol": 96.9, "log10_of_the_rate_per_second_with_1_mol_per_L_of_etchant": {"ωB97M-V": -4.2, "PBE0-D3(BJ)": -4.0, "r²SCAN-D4": -2.7, "LC-ωPBE-D3(BJ)": -7.7, "CCSD(T)": -5.7, "ωB97M-V in C-PCM": -3.3}, "log10_of_the_dilute_rate_constant_from_the_separate_reactants_by_ωB97M-V_L_per_mol_s": -4.2}, {"celsius": 80, "barrier_by_ωB97M-V_kJ_per_mol": 108.4, "log10_of_the_rate_per_second_with_1_mol_per_L_of_etchant": {"ωB97M-V": -3.2, "PBE0-D3(BJ)": -3.0, "r²SCAN-D4": -1.9, "LC-ωPBE-D3(BJ)": -6.1, "CCSD(T)": -4.4, "ωB97M-V in C-PCM": -2.4}}], "another_path": {"mechanism": "associative: the centre takes a new group, and the bond breaks afterwards", "points": ["the reactants' complex", "saddle 1", "intermediate 1", {"point": "saddle 3", "what": "Between the two ends of its descents, Si2–Si4 breaks.", "unstable_mode_per_cm": "71i", "that_mode_mostly_changes": ["Si2–Si4"], "free_energy_at_25_C_kJ_per_mol": {"ωB97M-V": 86.8, "PBE0-D3(BJ)": 91.9, "r²SCAN-D4": 89.9, "LC-ωPBE-D3(BJ)": 111.2, "CCSD(T)": 100.3, "ωB97M-V in C-PCM": 77.1}, "energy_without_thermal_terms_by_ωB97M-V_kJ_per_mol": 11.6, "centre": "Si2", "centre's_charge": 0.57, "centre's_neighbours": [{"atoms": "Si2–Si4", "group": "SiH₃, which leaves", "length_ang": 3.082, "bond_order": 0.23, "charge": -0.14}, {"atoms": "Si2–Si1", "group": "SiH₃", "length_ang": 2.328, "bond_order": 0.98, "charge": 0.37, "angle_from_the_leaving_atom": 78}, {"atoms": "Si2–Si3", "group": "SiH₃", "length_ang": 2.33, "bond_order": 0.97, "charge": 0.35, "angle_from_the_leaving_atom": 76}, {"atoms": "Si2–O5", "group": "O(O)", "length_ang": 1.73, "bond_order": 0.63, "charge": -0.52, "hydrogen_bonds_accepted": 1, "angle_from_the_leaving_atom": 73}, {"atoms": "Si2–H13", "group": "H", "length_ang": 1.51, "bond_order": 0.83, "charge": -0.2, "angle_from_the_leaving_atom": 170}]}, {"point": "intermediate 2", "what": "an intermediate with the bond broken and a new group on the centre", "molecules": "Si₃H₈O₂ + SiH₃⁻ + 3 H₂O", "free_energy_at_25_C_kJ_per_mol": {"ωB97M-V": 75.3, "PBE0-D3(BJ)": 84.0, "r²SCAN-D4": 76.8, "LC-ωPBE-D3(BJ)": 98.9, "CCSD(T)": 85.4, "ωB97M-V in C-PCM": 66.5}, "energy_without_thermal_terms_by_ωB97M-V_kJ_per_mol": 14.6, "centre": "Si2", "centre's_charge": 0.64, "centre's_neighbours": [{"atoms": "Si2–Si4", "group": "SiH₃, which leaves", "length_ang": 4.521, "bond_order": 0, "charge": -0.2}, {"atoms": "Si2–Si1", "group": "SiH₃", "length_ang": 2.353, "bond_order": 0.97, "charge": 0.38, "angle_from_the_leaving_atom": 122}, {"atoms": "Si2–Si3", "group": "SiH₃", "length_ang": 2.349, "bond_order": 0.97, "charge": 0.35, "angle_from_the_leaving_atom": 60}, {"atoms": "Si2–O5", "group": "O(O)", "length_ang": 1.703, "bond_order": 0.68, "charge": -0.54, "hydrogen_bonds_accepted": 1, "angle_from_the_leaving_atom": 52}, {"atoms": "Si2–H13", "group": "H", "length_ang": 1.487, "bond_order": 0.92, "charge": -0.14, "angle_from_the_leaving_atom": 125}]}, {"point": "saddle 4", "what": "Between the two ends of its descents, H23 moves from O8 to Si4.", "unstable_mode_per_cm": "1332i", "that_mode_mostly_changes": ["O8–H23", "Si4–H23"], "free_energy_at_25_C_kJ_per_mol": {"ωB97M-V": 98.7, "PBE0-D3(BJ)": 103.5, "r²SCAN-D4": 88.7, "LC-ωPBE-D3(BJ)": 117.1, "CCSD(T)": 111.3, "ωB97M-V in C-PCM": 91.0}, "energy_without_thermal_terms_by_ωB97M-V_kJ_per_mol": 54.4, "centre": "Si2", "centre's_charge": 0.65, "centre's_neighbours": [{"atoms": "Si2–Si4", "group": "SiH₃, which leaves", "length_ang": 7.105, "bond_order": 0, "charge": 0.03}, {"atoms": "Si2–Si1", "group": "SiH₃", "length_ang": 2.352, "bond_order": 0.97, "charge": 0.36, "angle_from_the_leaving_atom": 69}, {"atoms": "Si2–Si3", "group": "SiH₃", "length_ang": 2.351, "bond_order": 0.97, "charge": 0.38, "angle_from_the_leaving_atom": 79}, {"atoms": "Si2–O5", "group": "O(O)", "length_ang": 1.698, "bond_order": 0.7, "charge": -0.56, "hydrogen_bonds_accepted": 0, "angle_from_the_leaving_atom": 63}, {"atoms": "Si2–H13", "group": "H", "length_ang": 1.489, "bond_order": 0.91, "charge": -0.15, "angle_from_the_leaving_atom": 169}], "other_changing_bonds": [{"atoms": "Si4–H23", "length_ang": 1.809, "bond_order": 0.6}, {"atoms": "O8–H23", "length_ang": 1.279, "bond_order": 0.36}], "other_imaginary_modes_counted_as_real_per_cm": ["28i", "13i"]}, "the products' complex"], "barrier_at_25_C_kJ_per_mol": {"ωB97M-V": 98.7, "PBE0-D3(BJ)": 103.5, "r²SCAN-D4": 89.9, "LC-ωPBE-D3(BJ)": 117.1, "CCSD(T)": 111.3, "ωB97M-V in C-PCM": 91.0}}, "net_reaction": {"about": "That bond's reaction with the neutral reagent, between separate molecules in the continuum with no explicit water, each at 1 mol/L but for water, which is pure. Against eight measured equilibria, ωB97M-V's net reactions are 28 kJ/mol (109%) too favourable for the four in which HF replaces a borate's OH, and 6 (47%) off on average for the rest.", "smiles": "OO + [SiH3][SiH]([SiH3])[SiH3] >> OO[SiH]([SiH3])[SiH3] + [SiH4]", "free_energy_at_25_C_kJ_per_mol": {"ωB97M-V": -46.1, "PBE0-D3(BJ)": -23.1, "r²SCAN-D4": -40.2, "LC-ωPBE-D3(BJ)": -28.4, "CCSD(T)": -40.9, "ωB97M-V in C-PCM": -50.5}, "energy_without_thermal_terms_by_ωB97M-V_kJ_per_mol": -39.9}, "other_saddles_or_held_points": {"about": "These are the structures' own B3LYP-D4 energies, with no thermal terms, above the reactants' complex. None is on the paths above.", "list": [{"between": ["the reactants' complex", "an adduct"], "is_a_saddle": true, "energy_kJ_per_mol": 31.7, "changing_bonds_ang": ["Si–O 2.27"]}, {"between": ["an adduct", "a side reaction's product"], "is_a_saddle": false, "energy_kJ_per_mol": 79.6, "changing_bonds_ang": ["Si–Si 4.62"]}]}, "starts_in_the_search": 8235, "series": ["Si–SiH₃, with H or SiH₃ on the centre, in which what changes is the number of SiH₃ groups on the centre", "SiH–SiH₃, with SiH₃ or GeH₃ on the centre, in which what changes is the number of GeH₃ groups on the centre", "MH with three M′H₃ groups, one of which leaves, in which what changes is the elements M and M′", "SiH–SiH₃, with SiH₃ or OSiH₃ on the centre, in which what changes is the number of OSiH₃ groups on the centre", "SiH(SiH₃)₂–SiH₃ with each etchant"], "structures_ang": {"the separate cluster": ["Si -0.854 -2.035 -0.219", "Si -0.554 0.232 0.304", "Si -0.176 1.452 -1.663", "Si 1.281 0.477 1.745", "H 0.366 -2.557 -0.890", "H -1.093 -2.835 1.012", "H -2.010 -2.222 -1.136", "H -1.780 0.748 0.977", "H 1.048 0.942 -2.337", "H 0.017 2.896 -1.365", "H -1.322 1.314 -2.602", "H 1.491 1.907 2.096", "H 1.077 -0.292 3.001", "H 2.510 -0.028 1.078"], "the reactants' complex": ["Si 1.781 0.874 -1.969", "Si -0.555 0.732 -1.952", "Si -1.266 -1.450 -1.484", "Si -1.503 2.260 -0.459", "O 0.535 0.456 0.824", "O 1.281 1.444 1.606", "O 2.060 -1.628 1.091", "O -1.244 -0.351 2.518", "O 0.099 -2.794 2.712", "H 2.278 1.982 -1.115", "H 2.417 -0.398 -1.542", "H 2.268 1.147 -3.354", "H -1.065 1.027 -3.329", "H -0.766 -1.938 -0.177", "H -0.788 -2.386 -2.540", "H -2.754 -1.518 -1.465", "H -2.328 1.597 0.581", "H -2.407 3.202 -1.183", "H -0.475 3.109 0.202", "H 1.050 2.279 1.164", "H 1.481 -0.804 0.935", "H 2.218 -1.993 0.208", "H -0.575 -0.004 1.825", "H -2.101 -0.330 2.070", "H 0.842 -2.516 2.129", "H -0.483 -2.000 2.704"], "saddle 1": ["Si 1.806 1.227 0.959", "Si -0.146 1.692 -0.255", "Si -2.204 1.846 0.856", "Si -0.085 1.295 -2.561", "O -0.447 -0.530 -0.093", "O -1.765 -0.951 -0.546", "O 1.545 -3.473 1.204", "O -0.402 -1.737 2.266", "O 1.309 -2.123 -1.262", "H 2.962 1.912 0.311", "H 2.168 -0.207 1.102", "H 1.693 1.790 2.336", "H 0.131 3.205 -0.345", "H -2.262 3.126 1.623", "H -3.358 1.883 -0.087", "H -2.454 0.751 1.829", "H -0.677 2.421 -3.339", "H 1.323 1.144 -3.026", "H -0.808 0.060 -2.985", "H -1.699 -0.863 -1.515", "H 0.895 -2.914 1.686", "H 1.534 -3.089 0.299", "H -0.427 -1.219 1.406", "H -0.085 -1.108 2.932", "H 0.832 -2.630 -1.935", "H 0.622 -1.508 -0.858"], "intermediate 1": ["Si -2.209 -1.784 -0.918", "Si 0.073 -1.325 -0.665", "Si 1.073 -1.473 1.459", "Si 1.383 -0.801 -2.533", "O -0.277 0.592 -0.244", "O -0.914 1.312 -1.338", "O -1.699 1.367 1.917", "O 1.883 2.104 0.308", "O 0.464 3.085 2.547", "H -2.483 -2.444 -2.228", "H -2.651 -2.745 0.135", "H -3.129 -0.610 -0.830", "H 0.393 -2.855 -0.876", "H 0.375 -2.528 2.249", "H 2.484 -1.932 1.298", "H 1.112 -0.253 2.313", "H 0.800 -1.401 -3.771", "H 1.609 0.644 -2.819", "H 2.734 -1.420 -2.378", "H -1.862 1.215 -1.135", "H -1.196 1.019 1.132", "H -1.760 0.616 2.526", "H 1.985 2.736 -0.419", "H 1.106 1.537 0.049", "H -0.330 2.519 2.430", "H 1.035 2.826 1.790"], "saddle 2": ["Si 2.156 1.246 1.274", "Si 0.352 1.271 -0.303", "Si -1.536 1.022 1.076", "Si -1.312 1.749 -2.482", "O 1.029 -0.188 -0.993", "O 0.229 -0.964 -1.934", "O 0.285 -2.574 2.050", "O -1.269 -2.554 -0.208", "O 2.445 -2.330 0.251", "H 2.109 0.129 2.262", "H 2.064 2.508 2.071", "H 3.527 1.231 0.681", "H 0.511 2.710 -0.718", "H -2.107 2.352 1.428", "H -2.611 0.226 0.425", "H -1.188 0.336 2.354", "H -2.192 2.657 -1.661", "H -0.575 2.720 -3.371", "H -2.312 1.128 -3.440", "H -0.393 -0.241 -2.262", "H -0.350 -2.526 1.292", "H 0.215 -1.711 2.486", "H -2.137 -2.128 -0.129", "H -0.775 -2.001 -0.857", "H 2.059 -1.584 -0.249", "H 1.778 -2.483 0.955"], "the products' complex": ["Si -1.846 -1.246 -2.197", "Si -0.873 0.893 -2.134", "Si -2.035 2.325 -0.676", "Si -0.571 -0.435 2.694", "O 0.752 0.822 -1.724", "O 0.608 0.287 -0.343", "O 3.694 -1.225 1.035", "O 2.591 1.367 0.948", "O 1.528 -2.136 -0.523", "H -2.104 -1.783 -0.836", "H -0.978 -2.210 -2.927", "H -3.151 -1.173 -2.912", "H -0.862 1.464 -3.515", "H -3.172 2.980 -1.382", "H -1.132 3.395 -0.168", "H -2.594 1.591 0.489", "H 0.720 -1.107 2.419", "H -1.009 -0.783 4.071", "H -1.598 -0.897 1.733", "H 3.390 -0.291 1.090", "H -0.409 1.035 2.601", "H 2.981 -1.657 0.513", "H 1.785 0.992 0.457", "H 2.243 1.700 1.788", "H 0.916 -2.706 -0.035", "H 1.125 -1.204 -0.463"], "saddle 3": ["Si 0.928 -2.393 2.137", "Si 1.440 -1.311 0.141", "Si 0.546 -2.400 -1.715", "Si -1.590 -0.804 0.380", "O 1.227 0.404 0.232", "O 1.960 1.061 -0.846", "O -0.760 3.915 -0.489", "O -0.256 1.792 -2.147", "O -0.102 2.333 1.657", "H -0.116 -3.419 1.879", "H 0.424 -1.445 3.168", "H 2.102 -3.088 2.760", "H 2.942 -1.312 -0.009", "H -0.385 -3.473 -1.274", "H 1.594 -3.053 -2.565", "H -0.186 -1.471 -2.618", "H -1.999 0.100 -0.779", "H -1.995 0.126 1.517", "H -2.819 -1.704 0.388", "H 1.189 1.360 -1.414", "H -0.571 3.402 0.337", "H -1.694 4.164 -0.425", "H -0.871 1.109 -1.822", "H -0.498 2.597 -1.622", "H -0.912 1.881 1.946", "H 0.400 1.627 1.185"], "intermediate 2": ["Si 1.067 -3.332 -0.537", "Si -0.872 -2.048 -0.183", "Si -1.798 -1.277 -2.200", "Si -1.038 2.384 -1.054", "O -0.288 -0.777 0.789", "O -1.388 0.123 1.125", "O 1.958 0.734 0.076", "O -0.276 1.405 3.404", "O 2.163 2.309 2.319", "H 2.044 -2.568 -1.355", "H 0.686 -4.568 -1.271", "H 1.701 -3.708 0.753", "H -1.884 -2.808 0.598", "H -0.828 -0.413 -2.917", "H -2.072 -2.477 -3.041", "H -3.071 -0.543 -1.998", "H -1.835 2.493 -2.342", "H -1.092 3.844 -0.628", "H 0.361 2.402 -1.670", "H -1.309 0.891 0.382", "H 1.201 0.168 0.344", "H 1.577 1.309 -0.611", "H 0.587 1.730 3.061", "H -0.691 0.963 2.634", "H 2.160 1.752 1.501", "H 2.937 2.013 2.821"], "saddle 4": ["Si -0.389 2.928 -0.381", "Si -0.807 1.474 -2.182", "Si -2.739 0.178 -1.842", "Si 1.067 -2.179 3.616", "O 0.414 0.309 -2.377", "O 1.707 0.979 -2.491", "O -0.276 -2.705 -0.899", "O 0.419 -0.846 0.906", "O 2.493 0.436 -0.045", "H -0.390 2.188 0.906", "H -1.486 3.934 -0.351", "H 0.905 3.643 -0.529", "H -0.913 2.271 -3.436", "H -2.729 -0.416 -0.482", "H -3.920 1.073 -1.966", "H -2.848 -0.907 -2.851", "H 0.310 -3.439 3.969", "H 2.497 -2.628 3.821", "H 0.842 -1.346 4.858", "H 2.083 0.806 -1.568", "H -0.870 -3.316 -0.441", "H -0.050 -2.011 -0.215", "H 0.675 -1.393 2.034", "H -0.312 -0.235 1.095", "H 2.630 1.229 0.495", "H 1.686 -0.029 0.357"]}, "run_times": ["search by a learned potential (OrbMol-v2) plus a model of solvation (26 atoms): 1,126 s on 32 vCPUs (Intel Xeon).", "convergence of saddles, with the descents to their ends, by B3LYP-D4 in C-PCM water, in PySCF, 8 runs (26 atoms): 535 to 1,516 s each on 8 vCPUs (AMD EPYC, Intel Xeon).", "relaxation of the lowest candidates by B3LYP-D4 in C-PCM water, in PySCF, 4 runs (26 atoms): 361 to 521 s each on 8 vCPUs (AMD EPYC, Intel Xeon).", "vibrations by B3LYP-D4 in C-PCM water, in PySCF, 9 runs (14 to 26 atoms): 98 to 980 s each on 16 vCPUs (AMD EPYC, Intel Xeon).", "def2-TZVPD single points in PySCF, in four functionals in SMD water, and in ωB97M-V also in C-PCM and a vacuum, 16 runs (4 to 26 atoms): 22 to 918 s each on 4 vCPUs (AMD EPYC, Intel Xeon).", "search by a learned potential (OrbMol-v2) plus a model of solvation, 3 runs (12 to 14 atoms): 27 to 329 s each on 16 vCPUs (AMD EPYC).", "relaxation of the lowest candidates by B3LYP-D4 in C-PCM water, in PySCF, 5 runs (4 to 14 atoms): 15 to 139 s each on 4 vCPUs (AMD EPYC).", "vibrations by B3LYP-D4 in C-PCM water, in PySCF, 4 runs (4 to 13 atoms): 13 to 278 s each on 4 vCPUs (AMD EPYC).", "search by a learned potential (OrbMol-v2) plus a model of solvation, 2 runs (4 to 5 atoms): 16 to 60 s each on 4 vCPUs (AMD EPYC)."]}